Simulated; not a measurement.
{"formula": "V5S8", "space_group": "C2/m", "property": "infrared spectrum", "method": {"name": "r²SCAN+U (U = 1 eV on V), from the harmonic vibrations at Γ and the Born charges, with those charges from Berry phases, and with the electronic permittivity in PBEsol+U (U = 2.4 eV on V)", "program": "dft", "known_error": "In our tests of r²SCAN on 200 measured infrared and Raman lines of 41 crystals, half of the frequencies were within 1.6% and nine in ten within 7%, soft ones worst, but no intensity was compared with a measurement; none of those tests was on a magnet or was in r²SCAN+U."}, "notes": ["By symmetry, the optical modes are 10Ag + 8Bg, seen in Raman spectra alone; and 7Au + 11Bu, seen in infrared spectra alone.", "Only a few kinds of bond are examined in naming a mode's motion, so it may also stretch others.", "The magnetic order has less symmetry than the atoms, and the modes are averaged over its domains, so any splitting that it causes is left out.", "The lines are at their harmonic, transverse frequencies. Stability away from Γ wasn't calculated. Intensities are areas, averaged over directions and for a mole of the formula as it's written. A relative one has the largest as 100, and is null where symmetry forbids the line. Brackets give the direction of the field that is absorbed. Only the main shares of the kinetic energy are given.", "The remaining notes are on the crystal's structure and ground state.", "r²SCAN can choose the wrong magnetic order, or give one to a crystal that really has none."], "caution": "The crystal's structure or ground state is in some doubt; see the notes after the results.", "values": {"infrared_active_lines": 18, "strongest_line_cm-1": 292, "its_intensity_km_per_mol": 900, "total_intensity_km_per_mol": 3786, "highest_polar_longitudinal_frequency_cm-1": 420, "lines": [{"frequency_cm-1": 133, "symmetry": "Ag", "relative_intensity": null, "raman_active": true, "kinetic_energy": "V 64%, S 36%"}, {"frequency_cm-1": 138, "symmetry": "Bg", "relative_intensity": null, "raman_active": true, "kinetic_energy": "V 52%, S 48%"}, {"frequency_cm-1": 141, "symmetry": "Au (∥ b)", "relative_intensity": 0, "raman_active": false, "kinetic_energy": "V 70%, S 30%"}, {"frequency_cm-1": 153, "symmetry": "Bu (⊥ b)", "relative_intensity": 5, "raman_active": false, "kinetic_energy": "V 69%, S 31%"}, {"frequency_cm-1": 160, "symmetry": "Bu (⊥ b)", "relative_intensity": 4, "raman_active": false, "kinetic_energy": "V 81%, S 19%"}, {"frequency_cm-1": 161, "symmetry": "Bg", "relative_intensity": null, "raman_active": true, "kinetic_energy": "V 71%, S 29%"}, {"frequency_cm-1": 172, "symmetry": "Ag", "relative_intensity": null, "raman_active": true, "kinetic_energy": "V 73%, S 27%"}, {"frequency_cm-1": 190, "symmetry": "Au (∥ b)", "relative_intensity": 9, "raman_active": false, "kinetic_energy": "V 78%, S 22%"}, {"frequency_cm-1": 203, "symmetry": "Bg", "relative_intensity": null, "raman_active": true, "kinetic_energy": "V 62%, S 38%"}, {"frequency_cm-1": 212, "symmetry": "Bu (⊥ b)", "relative_intensity": 2, "raman_active": false, "kinetic_energy": "V 72%, S 28%"}, {"frequency_cm-1": 216, "symmetry": "Ag", "relative_intensity": null, "raman_active": true, "kinetic_energy": "S 52%, V 48%"}, {"frequency_cm-1": 232, "symmetry": "Bu (⊥ b)", "relative_intensity": 63, "raman_active": false, "kinetic_energy": "V 67%, S 33%"}, {"frequency_cm-1": 241, "symmetry": "Au (∥ b)", "relative_intensity": 0, "raman_active": false, "kinetic_energy": "S 70%, V 30%"}, {"frequency_cm-1": 245, "symmetry": "Ag", "relative_intensity": null, "raman_active": true, "kinetic_energy": "S 90%"}, {"frequency_cm-1": 250, "symmetry": "Au (∥ b)", "relative_intensity": 0, "raman_active": false, "kinetic_energy": "S 95%"}, {"frequency_cm-1": 251, "symmetry": "Bu (⊥ b)", "relative_intensity": 68, "raman_active": false, "kinetic_energy": "S 77%, V 23%", "motion": "stretches V–S"}, {"frequency_cm-1": 253, "symmetry": "Bg", "relative_intensity": null, "raman_active": true, "kinetic_energy": "S 92%"}, {"frequency_cm-1": 265, "symmetry": "Ag", "relative_intensity": null, "raman_active": true, "kinetic_energy": "S 78%, V 22%"}, {"frequency_cm-1": 267, "symmetry": "Bg", "relative_intensity": null, "raman_active": true, "kinetic_energy": "S 60%, V 40%", "motion": "stretches V–S"}, {"frequency_cm-1": 277, "symmetry": "Au (∥ b)", "relative_intensity": 7, "raman_active": false, "kinetic_energy": "S 82%, V 18%", "motion": "stretches V–S"}, {"frequency_cm-1": 279, "symmetry": "Ag", "relative_intensity": null, "raman_active": true, "kinetic_energy": "S 81%, V 19%", "motion": "stretches V–S"}, {"frequency_cm-1": 279, "symmetry": "Bu (⊥ b)", "relative_intensity": 3, "raman_active": false, "kinetic_energy": "S 81%, V 19%"}, {"frequency_cm-1": 280, "symmetry": "Bg", "relative_intensity": null, "raman_active": true, "kinetic_energy": "S 94%"}, {"frequency_cm-1": 292, "symmetry": "Bu (⊥ b)", "relative_intensity": 100, "raman_active": false, "kinetic_energy": "S 56%, V 44%", "motion": "stretches V–S"}, {"frequency_cm-1": 308, "symmetry": "Bg", "relative_intensity": null, "raman_active": true, "kinetic_energy": "S 84%, V 16%", "motion": "stretches V–S"}, {"frequency_cm-1": 315, "symmetry": "Ag", "relative_intensity": null, "raman_active": true, "kinetic_energy": "S 91%"}, {"frequency_cm-1": 322, "symmetry": "Bu (⊥ b)", "relative_intensity": 20, "raman_active": false, "kinetic_energy": "S 82%, V 18%", "motion": "stretches V–S"}, {"frequency_cm-1": 328, "symmetry": "Au (∥ b)", "relative_intensity": 40, "raman_active": false, "kinetic_energy": "S 84%, V 16%", "motion": "stretches V–S"}, {"frequency_cm-1": 333, "symmetry": "Bu (⊥ b)", "relative_intensity": 6, "raman_active": false, "kinetic_energy": "S 51%, V 49%", "motion": "stretches V–S"}, {"frequency_cm-1": 334, "symmetry": "Ag", "relative_intensity": null, "raman_active": true, "kinetic_energy": "S 88%", "motion": "stretches V–S"}, {"frequency_cm-1": 336, "symmetry": "Bg", "relative_intensity": null, "raman_active": true, "kinetic_energy": "S 55%, V 45%", "motion": "stretches V–S"}, {"frequency_cm-1": 340, "symmetry": "Bu (⊥ b)", "relative_intensity": 42, "raman_active": false, "kinetic_energy": "S 88%", "motion": "stretches V–S"}, {"frequency_cm-1": 342, "symmetry": "Au (∥ b)", "relative_intensity": 46, "raman_active": false, "kinetic_energy": "S 67%, V 33%", "motion": "stretches V–S"}, {"frequency_cm-1": 350, "symmetry": "Ag", "relative_intensity": null, "raman_active": true, "kinetic_energy": "S 97%", "motion": "stretches V–S"}, {"frequency_cm-1": 391, "symmetry": "Ag", "relative_intensity": null, "raman_active": true, "kinetic_energy": "S 60%, V 40%", "motion": "stretches V–S"}, {"frequency_cm-1": 419, "symmetry": "Bu (⊥ b)", "relative_intensity": 5, "raman_active": false, "kinetic_energy": "S 54%, V 46%", "motion": "stretches V–S"}]}, "structure": {"cell": {"a": 11.388, "b": 6.846, "c": 8.058, "beta": 134.02}, "sites": [["V", "2a", 0, 0, 0], ["V", "4h", 0, 0.2804, 0.5], ["V", "4i", 0.2778, 0, 0.0352], ["S", "4i", 0.0141, 0, 0.3186], ["S", "4i", 0.4435, 0, 0.6577], ["S", "8j", 0.21, 0.2457, 0.1675]], "relaxed_in": "r²SCAN", "starting_structure": "a calculated one from the Materials Project"}, "ground_state": {"method": "r²SCAN", "program": "dft", "energy_above_hull_meV_per_atom": 0, "magnetic_order": "antiferromagnetic"}, "notes_on_the_results": {"notes": ["In r²SCAN the gap is under 0.3 eV, so the crystal was relaxed again in r²SCAN+U, with a U of 1 eV on V. These results are for that crystal, and the structure that is given is the one from which it began. The new cell is 2.8% larger, and its gap on the k-mesh is 0.45 eV. HSE06 gave no electronic permittivity. The response to a field didn't converge with the k-points of our usual mesh, and no finer one was run. So PBEsol stood in for HSE06, with a U of 2.4 eV on V. In our tests PBEsol+U's value was 8 to 34% above HSE06's in seven magnets, and 81% in one with a narrow gap, so it doesn't compare well with another crystal's in HSE06.", "The Born charges, as means over directions and each element's atoms, are 2.01 for V and −1.25 for S. A line's dipole needn't follow from the mean Born charges, since their principal values run from 0.49 to 7.73 for V and from −3.14 to 0.25 for S.", "The remaining notes are on the crystal's structure and ground state.", "Only estimates put some other structures of this formula higher, so one may still be lower. They rest partly on a stored DFT result in the DFT code's r²SCAN+rVV10, shifted by a fit to the scale of the DFT code's r²SCAN, and partly on a structure that a learned potential relaxed, and DFT didn't.", "In its magnetic order, a distortion strains the crystal by up to 0.9% and shifts atoms by up to 0.07 Å, which is averaged out in the structure that is given.", "Calculated moments can open a gap as narrow as this crystal's in one that is really a metal, as r²SCAN's do in TaSe₂, though a real gap may also be wider."]}, "run_times": {"this_property": ["r²SCAN+U single point, 9 runs (26 atoms, spin-polarised): from 19 s (24 k-points) to 81 s (96 k-points) on 16 vCPUs, summing to 5.2 min.", "r²SCAN+U search for the lowest filling of the orbitals (26 atoms, 8 k-points, spin-polarised, light settings): 37 s on 4 vCPUs (AMD EPYC).", "r²SCAN+U relaxation (26 atoms, 60 k-points, spin-polarised, 9 steps): 4.3 min on 16 vCPUs (AMD EPYC).", "r²SCAN+U single point with band energies, 2 runs (26 atoms, 96 k-points, spin-polarised): 65 s (bands at 45 k-points) and 1.9 min (bands at 134 k-points) on 16 vCPUs (AMD EPYC).", "r²SCAN+U finite-difference Γ-point phonons with their ground state (26 atoms, 96 k-points, spin-polarised): 2.1 h on 16 vCPUs (AMD EPYC).", "r²SCAN+U single point with Berry-phase polarisation, 40 runs (26 atoms, 144 k-points, spin-polarised): 5.2 to 16 min each on 16 vCPUs, summing to 5.5 h.", "HSE06 single point (26 atoms, 18 k-points, spin-polarised): 17 min on 16 vCPUs (AMD EPYC).", "HSE06 DFPT permittivity and Born charges with their ground state (26 atoms, 18 k-points, spin-polarised): 3.2 h on 32 vCPUs (AMD EPYC).", "PBEsol+U single point, 7 runs (26 atoms, spin-polarised): from 12 s (24 k-points) to 45 s (96 k-points) on 16 vCPUs, summing to 2.5 min.", "PBEsol+U search for the lowest filling of the orbitals (26 atoms, 8 k-points, spin-polarised, light settings): 82 s on 4 vCPUs (AMD EPYC).", "PBEsol+U single point with band energies, 3 runs (26 atoms, 96 k-points, spin-polarised): from 31 s (bands at 15 k-points) to 90 s (bands at 133 k-points) on 16 vCPUs (AMD EPYC), summing to 2.7 min.", "PBEsol+U DFPT permittivity and Born charges with their ground state (26 atoms, 96 k-points, spin-polarised): 83 min on 32 vCPUs (Intel Xeon).", "Together these used 276 vCPU-hours."]}}